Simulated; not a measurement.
{"formula": "Gd2SiO5", "space_group": "C2/c", "property": "orbital make-up of the electronic states", "method": {"name": "r²SCAN, with Löwdin's projections of the states", "program": "our DFT code", "known_error": "In our tests on 61 crystals, our DFT code and VASP agreed within 0.05 eV on a centre and 1 point on a share nine times in ten, but another choice of orbitals often changes a share by 10 to 60% of itself, and typically moves a centre by 0.1 eV, or by 0.3 for an early metal's d and 0.7 for a metal's p."}, "notes": ["Our DFT code projects the states on free atoms' orbitals, made orthogonal by Löwdin's method, and our own script averages over energy, so counts and shares are approximate.", "A shell's centre is the mean energy of the middle 80% of its filled states, over all its element's atoms, and its marks are the means around their 10% and 90% points. Its count includes its share of the bonds, so a formally empty shell has one too.", "What a shell has below the lowest energy that is counted, as in the 2s bands of N, O and F, is left out, so its count can be short.", "r²SCAN puts Gd's filled 4f states about 3 eV too high, and its empty ones too low.", "Energies are from the valence-band top, and states are counted down to −12 eV. A shell may have gaps between its marks, so its centre is a mean and needn't be a level. Weight in a distant band can pull a mark far out, and the centre too.", "The shares of the highest filled and the lowest empty state are means over any states that are degenerate with them. Those within 0.3 eV can differ, since a flatter band nearby can outweigh that state.", "The rest of the states lies in shells that aren't named, such as most elements' outer s, or in no orbital, as between the atoms. Most metals' empty p shells aren't projected on, so their neighbours' counts and shares take in part of that weight.", "The d shell of Gd is wide enough to take in part of the neighbours' states, so its weight in the filled states can be too high.", "These states are calculated without spin–orbit coupling, which would split Gd 4f.", "The remaining notes are on the crystal's structure and ground state.", "The gap in r²SCAN is typically 20 to 30% too narrow, by our tests.", "r²SCAN can choose the wrong magnetic order, or give one to a crystal that really has none."], "structure": {"cell": {"a": 14.57, "b": 6.811, "c": 10.578, "beta": 122.15}, "sites": [["Gd", "8f", 0.0369, 0.246, 0.4641], ["Gd", "8f", 0.1422, 0.1253, 0.8338], ["Si", "8f", 0.1806, 0.4102, 0.3089], ["O", "8f", 0.0181, 0.0947, 0.8978], ["O", "8f", 0.0909, 0.4966, 0.6465], ["O", "8f", 0.1186, 0.2138, 0.3174], ["O", "8f", 0.1987, 0.4367, 0.9388], ["O", "8f", 0.2049, 0.1433, 0.6729]], "relaxed_in": "r²SCAN", "starting_structure": "a calculated one from the Open Quantum Materials Database"}, "values": {"filled_shells": {"Gd 5d": {"electrons_per_atom": 1.1, "centre_eV": -2.41, "lower_mark_eV": -4.4, "upper_mark_eV": -0.8}, "Gd 4f": {"electrons_per_atom": 7.1, "centre_eV": -2.02, "lower_mark_eV": -2.4, "upper_mark_eV": -1.3}, "Si 3p": {"electrons_per_atom": 0.9, "centre_eV": -3.86, "lower_mark_eV": -4.3, "upper_mark_eV": -2.1}, "O 2p": {"electrons_per_atom": 5.0, "centre_eV": -2.04, "lower_mark_eV": -4.4, "upper_mark_eV": -0.4}}, "shares_within_0.3_eV_of_the_valence_band_top_percent": {"O 2p": 85, "Gd 4f": 9, "Gd 5d": 3, "the rest": 3}, "shares_within_0.3_eV_of_the_conduction_band_bottom_percent": {"Gd 4f": 96, "Gd 5d": 2, "O 2p": 1, "the rest": 1}, "shares_of_the_highest_filled_state_percent": {"O 2p": 83, "Gd 4f": 10, "Gd 5d": 4, "the rest": 2}, "shares_of_the_lowest_empty_state_percent": {"Gd 4f": 73, "Gd 5d": 5, "O 2p": 1, "the rest": 21}}, "ground_state": {"method": "r²SCAN", "program": "our DFT code", "energy_above_hull_meV_per_atom": 0, "magnetic_order": "antiferromagnetic"}, "run_times": {"this_property": ["Our DFT code, r²SCAN single point with density of states (32 atoms, 5×5×5 k-mesh, 10×10×10 k-mesh for the density of states, spin-polarised): 14 min on 16 vCPUs (AMD EPYC)."]}}